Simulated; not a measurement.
{"formula": "Li2O", "space_group": "P4_2/mnm", "property": "large polarons", "method": {"name": "r²SCAN, by Fröhlich's model and Feynman's solution of it, from the band masses, the Born charges and the vibrations at Γ", "program": "dft", "known_error": "In our tests on six simple semiconductors and halides, the electrons' coupling lay within 20% of the value that follows from measurements in five (listed by Devreese, arXiv:cond-mat/0004497) and was half of it in CuCl (whose measured phonon we took from memory), and holes, edges of d or f bands and compounds of Pb, Bi or Po weren't tested."}, "notes": ["Masses are in electron masses, at the polar phonons' energy from each band edge, and α is the Fröhlich coupling. The model leaves out short-range forces, which can trap a carrier whatever its α.", "The remaining notes are on the crystal's structure and ground state.", "The gap in r²SCAN is typically 20 to 30% too narrow, by our tests."], "caution": "Some of these results are doubtful; see the notes after them.", "values": {"electron_frohlich_coupling": 2.16, "electron_polaron_binding_meV": 183, "electron_polaron_mass_m_e": 0.92, "hole_frohlich_coupling": 4.26, "hole_polaron_binding_meV": 365, "hole_polaron_mass_m_e": null, "mean_longitudinal_polar_phonon_meV": 82}, "structure": {"cell": {"a": 4.278, "c": 3.06}, "sites": [["Li", "4f", 0.3122, 0.3122, 0], ["O", "2a", 0, 0, 0]], "relaxed_in": "r²SCAN", "starting_structure": "a calculated one from the Open Quantum Materials Database"}, "ground_state": {"method": "r²SCAN", "program": "dft", "energy_above_hull_meV_per_atom": 73, "magnetic_order": "none"}, "notes_on_the_results": {"notes": ["ε∞ is 2.81 and ε₀ is 7.11, and 1/ε∞ − 1/ε₀, as a mean over directions, is 0.213. The longitudinal polar modes that screen most lie between 46 and 95 meV.", "Electrons, at Γ: the conductivity mass is 0.60, and α uses ⟨√m⟩² = 0.61, over 2 bands. Summed over the polar modes, α is 2.16, and with a mean phonon of 82 meV the length √(ħ/2mω) is 8.7 Å. The polaron is bound by 183 meV, and its mass is 0.92. The bands' mixing, which is left out, would make the polaron heavier.", "Holes, at Γ: the conductivity mass is 1.8, and α uses ⟨√m⟩² = 2.3. Summed over the polar modes, α is 4.26, and with a mean phonon of 81 meV the length √(ħ/2mω) is 4.5 Å. The polaron is bound by 365 meV, and its mass is 9.7. With the band's anisotropy, the coupling is taken to add to the polaron's mass as α = 5.63 would in a round band. By direction and band, the masses run from about 0.75 to 4.9 or more, so one mass stands for them only roughly. The polaron's mass counts as no value, since at so strong a coupling it rises steeply with any error in α, and the carrier may trap itself.", "The remaining notes are on the crystal's structure and ground state.", "The crystal lies 73 meV per atom above another structure of this formula, a measured one (COD 4121514) in space group Fm-3m."]}, "run_times": {"this_property": ["r²SCAN DFPT Γ-point phonons, permittivity and Born charges with their ground state (6 atoms, 160 k-points, further k-points of its own for the field's response): 13 s on 4 vCPUs (Intel Xeon).", "r²SCAN single point with band energies (6 atoms, 160 k-points, bands at 49 k-points): 4 s on 4 vCPUs (Intel Xeon).", "Together these used 68 vCPU-seconds."]}}